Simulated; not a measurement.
{"formula": "Ti2PdPtGe2", "space_group": "Pm", "property": "Bader charges", "method": {"name": "r²SCAN, with Bader's analysis of the density", "program": "our DFT code", "known_error": "In our tests on over 100 crystals, our DFT code's and VASP's mean charges of an element differed by 0.01 e in the median, and by about 0.3 e at most, in perchlorates, where our DFT code's match a calculation with all the electrons."}, "notes": ["Sites are numbered by element in the order of the structure's list, and are given only where an element's atoms differ by 0.05 e or more.", "A Bader charge is not an oxidation state: in a salt it's usually smaller, and in an alloy it also counts how the atoms share the space.", "Our own script averages the atoms' charges, and gives any maximum of the density on a bond between two like atoms of a non-metal or metalloid to those atoms.", "The values leave out spin–orbit coupling.", "The remaining notes are on the crystal's structure and ground state.", "In an intermetallic compound, boride, carbide or silicide of a transition metal, the gap in r²SCAN can be too wide as well as too narrow."], "values": {"mean_charges_e": {"Ti": 1.56, "Pd": -1.24, "Pt": -1.64, "Ge": -0.12}, "charges_of_unlike_sites_e": {"Ge1": -0.02, "Ge2": -0.22, "Ge3": -0.1, "Ge4": -0.12, "Ge5": -0.2, "Ge6": -0.12, "Ge7": 0.08, "Ge8": -0.21}, "mean_basin_volumes_Å3": {"Ti": 10.5, "Pd": 21.2, "Pt": 24.3, "Ge": 18.9}}, "structure": {"cell": {"a": 7.266, "b": 4.195, "c": 13.912, "beta": 100.02}, "sites": [["Ti", "1a", 0, 0, 0], ["Ti", "1a", 0.2495, 0, 0.75], ["Ti", "1a", 0.4993, 0, 0.5001], ["Ti", "1a", 0.7495, 0, 0.249], ["Ti", "1b", 0.0001, 0.5, 0.4999], ["Ti", "1b", 0.2491, 0.5, 0.249], ["Ti", "1b", 0.4994, 0.5, 0.0002], ["Ti", "1b", 0.7499, 0.5, 0.75], ["Pd", "1a", 0.187, 0, 0.5624], ["Pd", "1a", 0.6871, 0, 0.0618], ["Pd", "1a", 0.9371, 0, 0.8126], ["Pd", "1b", 0.1868, 0.5, 0.0619], ["Pt", "1a", 0.4372, 0, 0.3123], ["Pt", "1b", 0.4374, 0.5, 0.8127], ["Pt", "1b", 0.6874, 0.5, 0.5622], ["Pt", "1b", 0.9369, 0.5, 0.3123], ["Ge", "1a", 0.1249, 0, 0.3755], ["Ge", "1a", 0.3742, 0, 0.1236], ["Ge", "1a", 0.6265, 0, 0.8755], ["Ge", "1a", 0.8766, 0, 0.6258], ["Ge", "1b", 0.123, 0.5, 0.8751], ["Ge", "1b", 0.3728, 0.5, 0.6245], ["Ge", "1b", 0.6243, 0.5, 0.3746], ["Ge", "1b", 0.8741, 0.5, 0.1235]], "relaxed_in": "r²SCAN", "starting_structure": "a calculated one from the Open Quantum Materials Database"}, "ground_state": {"method": "r²SCAN", "program": "our DFT code", "energy_above_hull_meV_per_atom": 33, "magnetic_order": "none"}, "run_times": {"this_property": ["Our DFT code, r²SCAN single point with Bader charges (24 atoms, 100 k-points): 57 s on 16 vCPUs (AMD EPYC)."]}}